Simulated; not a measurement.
{"formula": "Sr5Ga2", "space_group": "C2/c", "property": "Bader charges", "method": {"name": "r²SCAN, with Bader's analysis of the density", "program": "our DFT code", "known_error": "In our tests on over 100 crystals, our DFT code's and VASP's mean charges of an element differed by 0.01 e in the median, and by about 0.3 e at most, in perchlorates, where our DFT code's match a calculation with all the electrons."}, "notes": ["Sites are numbered by element in the order of the structure's list, and are given only where an element's atoms differ by 0.05 e or more.", "A Bader charge is not an oxidation state: in a salt it's usually smaller, and in an alloy it also counts how the atoms share the space.", "Our own script averages the atoms' charges, and gives any maximum of the density on a bond between two like atoms of a non-metal or metalloid to those atoms."], "caution": "Some of these results are doubtful; see the notes after them.", "structure": {"cell": {"a": 18.351, "b": 7.512, "c": 8.342, "beta": 98.73}, "sites": [["Sr", "4e", 0, 0.069, 0.25], ["Sr", "8f", 0.0874, 0.385, 0.9233], ["Sr", "8f", 0.2182, 0.0728, 0.3203], ["Ga", "8f", 0.1096, 0.2161, 0.5743]], "relaxed_in": "r²SCAN", "starting_structure": "a calculated one from the Alexandria database"}, "values": {"mean_charges_e": null}, "ground_state": {"method": "r²SCAN", "program": "our DFT code", "energy_above_hull_meV_per_atom": 13, "magnetic_order": "ferrimagnetic"}, "notes_on_the_results": {"notes": ["A run for this analysis departs from the ground state's: a moment differs by 0.22 μB. So one of the two isn't converged, or they are in different states. For that reason its figures, which follow, don't count as the crystal's values.", "Bader charges, in e, as each element's mean: Sr +1.13 and Ga −2.83.", "Where an element's atoms differ, their charges by site are: Sr1 +1.18, Sr2 +1.13 and Sr3 +1.11.", "The atoms' regions have mean volumes, in Å³, of: Sr 28.7 and Ga 70.4.", "The remaining notes are on the crystal's structure and ground state.", "Learned potentials relaxed some other structures of this formula and put them higher, and DFT didn't calculate them, so one may still be lower.", "DFT often gives a metal weak moments that the real one lacks, so this one's may not be real."]}, "run_times": {"this_property": ["Our DFT code, r²SCAN single point with Bader charges, 2 runs (14 atoms, 192 k-points, spin-polarised): 3.2 to 6.2 min each on 16 vCPUs (AMD EPYC)."]}}